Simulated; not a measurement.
{"formula": "Ag2GeO2F2", "space_group": "C2/m", "property": "electronic permittivity and Born charges", "method": {"name": "HSE06 perturbation theory, with the ions held, on the structure from r²SCAN", "program": "dft", "known_error": "In our tests of HSE06 on 19 crystals without moments, the electronic permittivity was typically 2% from the measured one, and at worst 35% too low."}, "notes": ["The indices and the reflectance, at normal incidence, hold well below the gap and above the vibrations, and the polarisability is by Clausius and Mossotti's relation. A single permittivity is a mean over directions, and the single index and the reflectance follow from the mean electronic permittivity. The principal indices are listed lowest first, and the birefringence is their spread.", "Tensors have x along a and y in the plane of a and b, and a Born tensor is that of the atom at its site's listed position, with a row for each direction of the field.", "The remaining notes are on the crystal's structure and ground state.", "r²SCAN puts Cu's and Ag's filled d levels too high, so such a compound's gap is typically 0.8 to 1.5 eV too narrow, and can close."], "caution": "Some of these results are doubtful; see the notes after them.", "structure": {"cell": {"a": 10.661, "b": 2.803, "c": 6.484, "beta": 118.59}, "sites": [["Ag", "4i", 0.1542, 0, 0.6872], ["Ge", "2a", 0, 0, 0], ["O", "4i", 0.3996, 0, 0.0495], ["F", "4i", 0.1359, 0, 0.3203]], "relaxed_in": "r²SCAN", "starting_structure": "a calculated one from the Alexandria database"}, "values": {"electronic_permittivity": 3.81, "refractive_index": 1.95, "principal_refractive_indices": [1.892, 1.978, 1.984], "birefringence": 0.092, "reflectance_below_the_gap": 0.104, "electronic_polarisability_Å3_per_formula_unit": 9.82, "electronic_permittivity_tensor": [[3.72, 0, -0.17], [0, 3.91, 0], [-0.17, 0, 3.79]], "born_charges_e": [{"site": "Ag", "mean": 1.41, "tensor": [[1.57, 0, -0.25], [0, 1.05, 0], [-0.28, 0, 1.6]]}, {"site": "Ge", "mean": 3.92, "tensor": [[3.7, 0, -0.04], [0, 4.51, 0], [-0.22, 0, 3.56]]}, {"site": "O", "mean": -2.0, "tensor": [[-2.13, 0, 0.19], [0, -2.39, 0], [0.4, 0, -1.48]]}, {"site": "F", "mean": -1.37, "tensor": [[-1.29, 0, 0.07], [0, -0.92, 0], [-0.01, 0, -1.91]]}]}, "ground_state": {"method": "r²SCAN", "program": "dft", "energy_above_hull_meV_per_atom": 32, "magnetic_order": "none"}, "notes_on_the_results": {"notes": ["Where the gap without exact exchange is narrow or closed, as it is here, HSE06's electronic permittivity can be far off.", "The structure's stability wasn't tested in HSE06. In r²SCAN a vibration at Γ is imaginary, at 46i cm⁻¹."]}, "run_times": {"this_property": ["HSE06 single point (7 atoms, 96 k-points): 12 s on 16 vCPUs (Intel Xeon).", "HSE06 DFPT permittivity and Born charges with their ground state (7 atoms, 96 k-points, further k-points of its own for the field's response): 53 s on 16 vCPUs (Intel Xeon).", "Together these used 17 vCPU-minutes."]}}